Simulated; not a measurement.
{"formula": "ScPd2Sn2", "space_group": "Pmmn", "property": "Mössbauer parameters", "of": {"nucleus": "119Sn"}, "method": {"name": "r²SCAN", "program": "dft", "known_error": "In our tests its isomer shifts missed 27 measured ones by 0.12 mm/s on average, and its splittings were typically a quarter off, and too large for tin(II)."}, "notes": ["The parameters are for atoms at rest. Velocities are for the γ ray of 23.87 keV. The splitting has the sign of eQVzz, for the excited level's tabulated quadrupole moment Q of −132 mb (Stone, IAEA, INDC(NDS)-0833, 2021). A site's number counts its element's sites in the structure's order.", "The isomer shift is against CaSnO₃ or SnO₂, from the density at the nucleus by a straight line that is fitted to the measured shifts of 27 sites. How well it ranks similar crystals hasn't been tested.", "Spin–orbit coupling is left out, which can move the gradients at and beside Sn. In our tests it moved some heavy elements' by next to nothing, and Bi's in Bi₂Se₃ by over half."], "structure": {"origin_choice": 2, "cell": {"a": 4.6, "b": 4.686, "c": 9.406}, "sites": [["Sc", "2a", 0.25, 0.25, 0.1736], ["Pd", "2b", 0.25, 0.75, 0.3307], ["Pd", "2b", 0.25, 0.75, 0.9914], ["Sn", "2a", 0.25, 0.25, 0.5023], ["Sn", "2a", 0.25, 0.25, 0.8334]], "relaxed_in": "r²SCAN", "starting_structure": "a calculated one from the Alexandria database"}, "values": {"sites": {"Sn1": {"isomer_shift_mm_per_s": 2.14, "quadrupole_splitting_mm_per_s": 0.74, "Vzz_1e21_V_per_m2": -8.43, "asymmetry": 0.61, "Vzz_axis": "along c (along its bonds to Sc and Sn)"}, "Sn2": {"isomer_shift_mm_per_s": 1.57, "quadrupole_splitting_mm_per_s": -0.91, "Vzz_1e21_V_per_m2": 10.3, "asymmetry": 0.65, "Vzz_axis": "along c"}}, "mean_isomer_shift_mm_per_s": 1.86}, "ground_state": {"method": "r²SCAN", "program": "dft", "energy_above_hull_meV_per_atom": 12, "magnetic_order": "none"}, "notes_on_the_results": {"notes": ["By Löwdin's projections, Sn1's valence shell holds 1.49 s and 2.63 p electrons, of which the p orbital along the axis of Vzz holds 0.96 electrons, and the two across it 0.83 each on average; Sn2's valence shell holds 1.39 s and 3.07 p electrons, of which the p orbital along the axis of Vzz holds 0.89 electrons, and the two across it 1.09 each on average. These counts move charge from anions to cations, so they compare only between sites with like neighbours, and to about 0.03 electron. In our tests an imbalance of under 0.2 electron followed the gradient poorly. In a few test crystals an s electron was worth about +3.6 mm/s of shift, and a p electron −0.4."]}, "run_times": {"this_property": ["r²SCAN single point with electric field gradients, 2 runs (10 atoms): 14 s (900 k-points) and 25 s (1,960 k-points) on 16 vCPUs (AMD EPYC).", "r²SCAN single point (10 atoms, 448 k-points): 40 s on 4 vCPUs (AMD EPYC).", "Together these used 13 vCPU-minutes."]}}